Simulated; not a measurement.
{"formula": "Ta2MnPd8", "space_group": "C2/m", "property": "relaxed structure and formation energy", "method": {"name": "r²SCAN", "program": "dft", "known_error": "On magnetic metals in our tests, it missed measured formation enthalpies by 0.08 eV per atom and volumes by 2% on average. Its competing phases and elements may have used any of our builds. Put on one zero, their energies agreed within 0.13 meV per atom in nine of ten, but about one magnetic run in fifty ended in another state."}, "notes": ["A learned potential took the relaxation's first steps, and DFT finished it. No distortion of lower symmetry was looked for, except any that an order of spins or orbitals brings, so the crystal may be unstable against one.", "The values with spin–orbit coupling rest on a further run, with no atom moved and the spins started along c. All the others leave it out.", "The hull is built from a list of measured and predicted phases of these elements, in the same method. Most of those were relaxed by a learned potential and then loosely by DFT, which in a few left the potential's cell as it was.", "In our tests the cohesive energies of 22 transition metals missed by 0.4 eV per atom on average, and a compound carries its elements' errors in proportion.", "The states at the Fermi level are averaged over about 0.1 eV.", "A label such as Pd1 counts that element's sites, in the structure's order.", "The formation energy is relative to bcc Ta, antiferromagnetic δ-Mn (lower in r²SCAN than its usual form) and fcc Pd (ferromagnetic in r²SCAN, unlike the real metal; the moments lower that metal by about 10 meV per Pd atom).", "Our list of phases has no other structure of this formula, so none was compared.", "r²SCAN can give a metal moments that are too large, or that the real one lacks, and can choose the wrong order."], "values": {"formation_energy_eV_per_atom": -0.396, "energy_above_hull_meV_per_atom": 93, "cohesive_energy_eV_per_atom": 5.12, "band_gap_eV": 0.0, "states_at_fermi_level_per_eV_per_atom": 0.53, "unenhanced_sommerfeld_coefficient_mJ_per_K2_per_mol_of_atoms": 1.26, "density_g_per_cm3": 12.41, "volume_Å3_per_atom": 15.43, "magnetic_order": "antiferromagnetic", "kind_of_order_is_decided_in_this_method": true, "net_moment_μB_per_formula_unit": 0.0, "formation_energy_with_spin_orbit_eV_per_atom": -0.395, "band_gap_with_spin_orbit_eV": 0.0, "states_at_fermi_level_with_spin_orbit_per_eV_per_atom": 0.54, "dimensions_of_bonding": 3, "is_polar": false, "nearest_neighbours_Å": {"Ta–Pd": 2.64, "Mn–Pd": 2.73}, "neighbours": {"Ta": "10 Pd at 2.64 to 2.84 Å and 2 Ta at 3.14 Å [cuboctahedron]", "Mn": "12 Pd at 2.73 to 2.85 Å [cuboctahedron]", "Pd1": "3 Ta (2 at 2.69 and 1 at 2.82 Å), 8 Pd at 2.77 to 3.00 Å and 1 Mn at 2.84 Å [cuboctahedron]", "Pd2": "3 Ta (1 at 2.67 and 2 at 2.72 Å), 1 Mn at 2.73 Å and 8 Pd at 2.75 to 2.83 Å [cuboctahedron]", "Pd3": "3 Ta (2 at 2.70 and 1 at 2.84 Å), 7 Pd at 2.75 to 2.91 Å and 2 Mn at 2.85 Å [cuboctahedron]", "Pd4": "1 Ta at 2.64 Å, 9 Pd at 2.76 to 2.91 Å and 2 Mn at 2.82 Å [cuboctahedron]"}, "shortest_distances_of_other_pairs_Å": {"Ta–Mn": 3.86, "Mn–Mn": 3.97}, "lowest_mixture_of_other_formulas": [{"formula": "TaPd3", "space_group": "I4/mmm", "share_of_atoms": 0.545, "formation_energy_eV_per_atom": -0.481, "structure_is_from": "the Materials Project"}, {"formula": "TaMnPd6", "space_group": "P4/mmm", "share_of_atoms": 0.364, "formation_energy_eV_per_atom": -0.485, "structure_is_by_analogy": true}, {"formula": "MnPd", "space_group": "P4/mmm", "share_of_atoms": 0.091, "formation_energy_eV_per_atom": -0.544, "structure_is_from": "the Materials Project"}], "energy_above_that_mixture_meV_per_atom": 93}, "structure": {"cell": {"a": 13.978, "b": 3.973, "c": 6.397, "beta": 107.21}, "sites": [["Ta", "4i", 0.2792, 0, 0.3388], ["Mn", "2a", 0, 0, 0], ["Pd", "4i", 0.0998, 0, 0.4566], ["Pd", "4i", 0.1797, 0, 0.9131], ["Pd", "4i", 0.3557, 0, 0.8027], ["Pd", "4i", 0.4568, 0, 0.2712]], "relaxed_in": "r²SCAN", "before_relaxation": {"source": "a calculated one from the Alexandria database", "space_group": "C2/m", "cell": {"a": 14.122, "b": 3.992, "c": 6.437, "beta": 107.24}, "sites": [["Ta", "4i", 0.2793, 0, 0.3398], ["Mn", "2a", 0, 0, 0], ["Pd", "4i", 0.0997, 0, 0.4546], ["Pd", "4i", 0.1795, 0, 0.9122], ["Pd", "4i", 0.3564, 0, 0.8041], ["Pd", "4i", 0.4569, 0, 0.2698]]}}, "run_times": {"relaxation_and_ground_state": ["The learned potential PET-OMat, first guess at the structure, which DFT may not use (11 atoms): 11 s on 4 vCPUs (AMD EPYC).", "r²SCAN single point (11 atoms, 72 k-points, spin-polarised): 32 s on 4 vCPUs (Intel Xeon).", "r²SCAN single point, 10 runs (spin-polarised): from 12 s (11 atoms, 270 k-points, light settings) to 86 s (22 atoms, 320 k-points) on 16 vCPUs (Intel Xeon), summing to 6.3 min.", "r²SCAN relaxation, 2 runs (spin-polarised): 26 s (11 atoms, 240 k-points, 5 steps) and 1.7 min (22 atoms, 320 k-points, 4 steps) on 16 vCPUs (Intel Xeon).", "r²SCAN single point with band energies (22 atoms, 320 k-points, bands at 232 k-points, spin-polarised): 7.1 min on 16 vCPUs (Intel Xeon).", "r²SCAN single point with density of states (22 atoms, 100 k-points, 800-point k-mesh for the density of states, spin-polarised): 2.4 min on 16 vCPUs (Intel Xeon).", "r²SCAN+SOC single point with density of states (22 atoms, 100 k-points, 800-point k-mesh for the density of states): 7.5 min on 16 vCPUs (Intel Xeon).", "Together these used 6.9 vCPU-hours."]}}